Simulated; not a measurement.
{"formula": "InAl3P4", "space_group": "P-43m", "property": "a dopant's or impurity's charge states, levels and formation energy", "of": {"defect": "I on P's site"}, "series": ["Guests on P's site in InAl3P4 (P-43m)", "I on P's site in different crystals"], "results": {"r²SCAN": {"method": {"name": "r²SCAN supercell at one k-point, searched from several starting structures in PBEsol, corrected for its size, and set against HSE06's band edges, with the energies of the states that are stable or nearly so from a larger supercell of 96 atoms", "program": "VASP 6.6.1 for the supercells and the alignment of the band edges, and our DFT code for the host's permittivities, gap in HSE06 and competing phases, with our own scripts for the search, the relaxations and the size correction", "known_error": "As it's run here, against 16 measured levels of s and p elements on a site (12 in Si or Ge), this method was 0.09 eV off on average, or 7% of the gap (34% at worst), where guessing mid-gap is 31% off. That passed our mark. It gave no value for 2 more. The tests of the method as it's run here weren't blind: the calculation, and our rules for which values count, were refined after results on those cases had been seen, though nothing was fitted to them. Formation energies were checked only for 8 interstitial 3d metals in Si, and were 0.43 eV (16%) from measured ones on average, and mostly too low.", "formation_energies": "They are VASP's, all shifted by under 0.01 eV, which is our DFT code's difference from it on single points at a charge of +2, each with its own elements. That is because VASP's PAW files here are lighter."}, "values": {"host_band_gap_in_HSE06_eV": 2.4, "stable_charges": [2, 0], "further_charges_may_be_stable": true, "transition_levels": [{"charges": "+2/0", "above_valence_band_eV": 1.98, "below_conduction_band_eV": 0.42}], "formation_energy_with_fermi_level_at_valence_band_top_eV": {"+2": -0.16, "+1": 1.88, "0": 3.8}, "formation_energy_with_fermi_level_in_mid_gap_eV": 2.24, "growth_for_these_energies": {"favours_the_defect": "most", "chemical_potentials_from_elements_at_0_K_eV": {"I": -1.06, "P": -0.73}, "in_equilibrium_with": ["the phases into which the crystal would decompose, in its place", "solid InP from the Materials Project", "solid InI from the Materials Project"]}}, "bader_charges": {"method": "Bader's partition of r²SCAN's density in our DFT code, on VASP's structures and spins, in units of e. They are usually much smaller than formal charges.", "by_the_cell's_charge": {"+2": {"guest": -0.74, "atom_that_it_replaces": -1.89, "nearest_neighbours": [{"element": "In", "count": 1, "mean_charge": 0.96, "in_the_perfect_crystal": 0.95}, {"element": "Al", "count": 3, "mean_charge": 2.18, "in_the_perfect_crystal": 2.2}]}, "0": {"guest": -0.82, "atom_that_it_replaces": -1.89, "nearest_neighbours": [{"element": "In", "count": 1, "mean_charge": 0.48, "in_the_perfect_crystal": 0.95}, {"element": "Al", "count": 3, "mean_charge": 2.17, "in_the_perfect_crystal": 2.2}]}}}, "second_code": {"method": "Our DFT code repeated the stable states in r²SCAN as single points on VASP's structures and spins, with its own PAW files and its own energies of the elements. It then searched each for a lower electronic state, with the spin free and the atoms held. The structures, the band edges, any change in a larger supercell and any hydrogen-like estimate are taken from the first calculation, so those aren't checked.", "levels_above_valence_band": {"(+2/0)": {"VASP_eV": 1.98, "dft_eV": 1.98, "difference_as_percent_of_the_gap": 0.0}}, "formation_energy_from_the_elements_in_mid_gap": {"VASP_eV": 1.91, "dft_eV": 1.92, "difference_as_percent": 0.2}, "search_by_charge": {"+2": "It found no state more than 0.05 eV lower.", "0": "It found no state more than 0.05 eV lower."}}}, "HSE06": {"method": {"name": "HSE06 supercell at one k-point, with the atoms relaxed from where r²SCAN left them after a search in PBEsol, and corrected for its size, with r²SCAN's changes of energy in a larger supercell of 96 atoms", "program": "Our DFT code, after the semilocal runs in VASP 6.6.1, with our own scripts for the search, the relaxations and the size correction", "known_error": "As it's run here, against 18 measured levels of s and p elements on a site (13 in Si or Ge), this method was 0.08 eV off on average, or 9% of the gap (36% at worst), and mostly too high, where guessing mid-gap is 32% off. That passed our mark. The tests of the method as it's run here weren't blind: the calculation, and our rules for which values count, were refined after results on those cases had been seen, though nothing was fitted to them."}, "values": {"host_band_gap_eV": 2.4, "stable_charges": [2, 1, 0], "further_charges_may_be_stable": true, "transition_levels": [{"charges": "+2/+1", "above_valence_band_eV": 1.95, "below_conduction_band_eV": 0.45, "doubt": "One of its states may have a widely spread carrier, so it is less sure"}, {"charges": "+1/0", "above_valence_band_eV": 1.99, "below_conduction_band_eV": 0.41, "doubt": "One of its states may have a widely spread carrier, so it is less sure"}]}}, "DD-RSH-CAM": {"method": {"name": "DD-RSH-CAM supercell at one k-point, with the atoms relaxed from where r²SCAN left them after a search in PBEsol, and corrected for its size, with r²SCAN's changes of energy in a larger supercell of 96 atoms", "program": "Our DFT code, after the semilocal runs in VASP 6.6.1, with our own scripts for the search, the relaxations and the size correction", "known_error": "As it's run here, against 16 measured levels of s and p elements on a site (13 in Si or Ge), this method was 0.10 eV off on average, or 10% of the gap (42% at worst), and mostly too high, where guessing mid-gap is 31% off. That passed our mark. It gave no value for 2 more. The tests of the method as it's run here weren't blind: the calculation, and our rules for which values count, were refined after results on those cases had been seen, though nothing was fitted to them."}, "values": {"stable_charges": null, "transition_levels": null}}}, "agreement": "The functionals r²SCAN and HSE06 agree that this defect can turn positive (a donor level), but not on its charges: in r²SCAN it is stable at a charge of +2 and 0; in HSE06 at +2, +1 and 0. A level counts here however deep it is, and needn't dope the crystal. Further charges may be stable in each. The defect has no settled list of charges in DD-RSH-CAM. No level has a value in two of them. Levels that aren't settled in DD-RSH-CAM are left out of this comparison, and may differ more. These results aren't independent: the hybrids start from r²SCAN's structures and spins, or from each other's, and try no other charge, and r²SCAN takes HSE06's band edges.", "formation_energy_from_the_elements_in_mid_gap": {"about": "The guest comes from its element at 0 K, and any atom that it replaces returns to its own, so no compound limits their chemical potentials. The Fermi level is in the middle of HSE06's gap, and each method has its own lowest charge there. The elements have r²SCAN's structures and magnetic orders in each method, but for weak moments and moves worth under 0.05 eV, and any change that r²SCAN found in a larger supercell is added in each. Unless it's noted otherwise, the r²SCAN and rev-vdW-DF2 values are VASP's, shifted by our DFT code's difference from it on single points in r²SCAN. The HSE06 value comes from the same code and supercells as its levels, with no dispersion forces. The rev-vdW-DF2 value comes from single points in VASP on r²SCAN's structures and spins, at each charge within 0.5 eV of the lowest in r²SCAN. HSE06's and rev-vdW-DF2's formation energies haven't been checked against measurements.", "r²SCAN": {"program": "VASP, shifted towards our DFT code", "charge": 2, "energy_eV": 1.92}, "HSE06": {"program": "our DFT code", "charge": 2, "energy_eV": 1.87, "by_charge_with_fermi_level_at_valence_band_top_eV": {"+2": -0.53, "+1": 1.42, "0": 3.41}}, "rev-vdW-DF2": {"program": "VASP, shifted towards our DFT code", "charge": 2, "energy_eV": 1.91}, "agreement": {"on_the_sign": "they agree", "spread_eV": 0.05, "spread_as_percent_of_the_mean_size": 3}}, "explaining_quantities": {"about": "These are for the first supercell, and the charges that came out stable, except those whose energy is only an estimate. Each functional relaxes from the last one's structure, and stops once it's predicted to gain under 8 meV more (16 in r²SCAN, after its first step), so distances may be a few hundredths of an Å off its own minimum, or still the last one's. One k-point can split bonds that should be equal, by as much as 6% for a soft centre in a narrow gap, and so a splitting of that size doesn't show a real distortion. A guest's move off its site may be false too. Orbitals are Kohn–Sham ones at the supercell's one k-point, which misses the band edges, and count from that functional's own valence-band top with no correction for the cell's charge, so they aren't transition levels. The nearest atoms needn't all be bonded.", "host_band_edges_on_r²SCAN's_structure_with_the_mean_potentials_aligned": {"r²SCAN": {"valence_band_top_eV": 0.0, "conduction_band_bottom_eV": 2.06}, "HSE06": {"valence_band_top_eV": -0.28, "conduction_band_bottom_eV": 2.12}}, "host_static_permittivity_in_r²SCAN_principal_values": [10.2, 10.2, 10.2], "r²SCAN": {"moments_and_shares": "within VASP's atomic spheres", "nearest_atoms_of_the_replaced_atom_Å": {"Al": [2.38, 2.38, 2.38], "In": [2.52]}, "by_charge": {"+2": {"no_atom_moved_in_this_functional": true, "nearest_atoms_Å": {"Al": [2.8, 2.8, 2.82], "In": [2.94]}, "guest_off_its_site_Å": 0.05, "largest_move_of_a_host_atom_Å": 0.46, "the_cell's_moment_μB": 0, "highest_filled_orbital": {"eV": -0.57, "percent_on_the_guest": 1}, "lowest_empty_orbital": {"eV": 2.11, "percent_on_the_guest": 5}}, "0": {"nearest_atoms_Å": {"Al": [2.75, 2.81, 2.81], "In": [3.55]}, "guest_off_its_site_Å": 0.18, "largest_move_of_a_host_atom_Å": 1.21, "the_cell's_moment_μB": 0, "highest_filled_orbital": {"eV": 1.62, "percent_on_the_guest": 1}, "lowest_empty_orbital": {"eV": 2.25, "percent_on_the_guest": 5}}}}, "HSE06": {"moments_and_shares": "Hirshfeld's and Voronoi's, in our DFT code", "nearest_atoms_of_the_replaced_atom_Å": {"Al": [2.38, 2.38, 2.38], "In": [2.52]}, "by_charge": {"+2": {"nearest_atoms_Å": {"Al": [2.8, 2.8, 2.81], "In": [2.97]}, "guest_off_its_site_Å": 0.01, "largest_move_of_a_host_atom_Å": 0.46, "the_cell's_moment_μB": 0, "highest_filled_orbital": {"eV": -0.61, "percent_on_the_guest": 1}, "lowest_empty_orbital": {"eV": 2.48, "percent_on_the_guest": 3}}, "+1": {"nearest_atoms_Å": {"Al": [2.77, 2.9, 2.9], "In": [2.99]}, "guest_off_its_site_Å": 0.03, "largest_move_of_a_host_atom_Å": 0.53, "the_cell's_moment_μB": 1, "moment_on_the_guest_μB": 0.02, "highest_filled_orbital": {"eV": 2.05, "percent_on_the_guest": 2}, "lowest_empty_orbital": {"eV": 2.54, "percent_on_the_guest": 2}}, "0": {"nearest_atoms_Å": {"Al": [2.76, 2.8, 2.81], "In": [3.5]}, "guest_off_its_site_Å": 0.22, "largest_move_of_a_host_atom_Å": 1.2, "the_cell's_moment_μB": 0, "highest_filled_orbital": {"eV": 1.74, "percent_on_the_guest": 1}, "lowest_empty_orbital": {"eV": 2.62, "percent_on_the_guest": 3}}}}, "DD-RSH-CAM": {"moments_and_shares": "Hirshfeld's and Voronoi's, in our DFT code", "nearest_atoms_of_the_replaced_atom_Å": {"Al": [2.38, 2.38, 2.38], "In": [2.52]}, "by_charge": {"+2": {"is_settled": false, "nearest_atoms_Å": {"Al": [2.79, 2.8, 2.8], "In": [2.96]}, "guest_off_its_site_Å": 0.02, "largest_move_of_a_host_atom_Å": 0.46, "the_cell's_moment_μB": 0, "highest_filled_orbital": {"eV": -0.61, "percent_on_the_guest": 1}, "lowest_empty_orbital": {"eV": 2.64, "percent_on_the_guest": 3}}, "+1": {"is_settled": false, "nearest_atoms_Å": {"Al": [2.77, 2.89, 2.89], "In": [2.98]}, "guest_off_its_site_Å": 0.04, "largest_move_of_a_host_atom_Å": 0.52, "the_cell's_moment_μB": 1, "moment_on_the_guest_μB": 0.02, "highest_filled_orbital": {"eV": 2.0, "percent_on_the_guest": 2}, "lowest_empty_orbital": {"eV": 2.7, "percent_on_the_guest": 2}}, "0": {"is_settled": false, "nearest_atoms_Å": {"Al": [2.76, 2.81, 2.81], "In": [3.47]}, "guest_off_its_site_Å": 0.24, "largest_move_of_a_host_atom_Å": 1.18, "the_cell's_moment_μB": 0, "highest_filled_orbital": {"eV": 1.74, "percent_on_the_guest": 1}, "lowest_empty_orbital": {"eV": 2.79, "percent_on_the_guest": 3}}}}}, "structure": {"host": {"relaxed_in": "r²SCAN", "relaxed_by": "our DFT code", "cell": {"a": 5.579}, "sites": [["In", "1a", 0, 0, 0], ["Al", "3c", 0, 0.5, 0.5], ["P", "4e", 0.261, 0.261, 0.261]], "starting_structure": "an ordered model of a disordered alloy, made by putting other elements into a structure from the Materials Project or the Crystallography Open Database and relaxing it with the learned potential PET-OMat"}, "defect_in_r²SCAN": {"supercell_vectors_Å": [[-5.579, -5.579, 5.579], [-5.579, 5.579, 5.579], [-5.579, 0.0, -11.159]], "the_16_nearest_atoms_from_the_guest_by_charge_Å": {"+2": [["Al", -1.67, 1.59, 1.59], ["Al", 1.59, 1.59, -1.67], ["Al", 1.6, -1.67, 1.6], ["In", -1.7, -1.7, -1.7], ["P", 0.05, 2.7, 2.71], ["P", 2.72, 2.7, 0.05], ["P", 2.72, 0.04, 2.72], ["P", 2.75, -0.01, -2.91], ["P", -0.01, 2.74, -2.92], ["P", -2.93, -0.01, 2.73], ["P", -2.93, 2.73, 0.0], ["P", 2.75, -2.93, 0.0], ["P", 0.01, -2.93, 2.75], ["P", 0.07, -2.92, -2.92], ["P", -2.93, 0.06, -2.92], ["P", -2.92, -2.92, 0.07]], "0": [["Al", 1.62, -1.53, 1.61], ["Al", -1.58, 1.64, 1.64], ["Al", 1.65, 1.64, -1.58], ["In", -2.04, -2.07, -2.03], ["P", 0.12, 2.78, 2.78], ["P", 2.79, 2.77, 0.11], ["P", 2.78, 0.11, 2.79], ["P", -2.8, 0.21, -2.81], ["P", -2.82, 0.07, 2.83], ["P", 0.23, -2.84, -2.81], ["P", -2.81, -2.84, 0.23], ["P", 2.84, 0.07, -2.82], ["P", -2.85, 2.82, 0.1], ["P", 0.1, 2.81, -2.86], ["P", 0.13, -2.86, 2.82], ["P", 2.83, -2.85, 0.11]]}}}, "notes": {"on all the methods": ["Charges from +2 to 0 were calculated, in a supercell of 48 atoms whose images lie 9.7 Å apart. There, at one mean-value k-point, away from Γ, VASP relaxed 36 defect structures with PBEsol, and then, with r²SCAN, the best at each charge that the defect held. A relaxation stops, often at its first step in the second functional, once it is predicted to gain under 4 meV more in the first or 8 meV in the second (16 after its first step), and that gain is counted. One that runs out of steps may have up to 50 meV left. The size correction (after Kumagai and Oba) uses a static permittivity of 10.2. Of the structures in PBEsol, 20 began from random distortions, at charges of +2, +1 and 0. Where PBEsol left other forms near the best there, the lowest few were relaxed in r²SCAN too. Last, three in PBEsol began from the best structure of a nearby charge. That stage found no clearly lower state that is counted. Since the first supercell's size can decide between close structures, one more of them, at a charge of 0, was relaxed in r²SCAN in a larger one too. That gave no usable energy.", "Every value leaves out spin–orbit coupling, which in r²SCAN narrows the host's gap by 0.04 eV (2%).", "The host was relaxed with its symmetry kept. On a coarser k-mesh that both codes took, VASP's gap with the supercell's PAW files differs from our DFT code's in HSE06 by +0.001 eV (+0.1%), and in DD-RSH-CAM by +0.004 eV (+0.1%).", "DD-RSH-CAM's share of exact exchange comes from the electronic permittivity in r²SCAN, and wasn't made self-consistent. Fitted to the screening in the random-phase approximation on r²SCAN's bands, its inverse range is 1.23 Å⁻¹.", "The search can still miss a lower structure. In 91 settled defects of a random sample, twelve further random starting structures at each charge that they held lowered the least energy at some Fermi level by over 0.1 eV in 11, in r²SCAN's first supercell. The median of those falls was 0.4 eV (17% of the gap), and the largest 1.9 eV. Counting unstable charges too, 27 of 424 states fell by over 0.1 eV. This record's values include no such further random structures.", "To scale any error here, 0.1 eV is 4.2% of this crystal's gap in HSE06. The tests and other runs of ours that the methods' notes cite mostly used earlier builds of the programs."], "on r²SCAN": ["Aligned by the mean electrostatic potential, HSE06's valence-band top lies 0.28 eV below r²SCAN's, and its conduction-band bottom 0.06 eV above r²SCAN's, whose gap is 2.06 eV with the supercell's settings. Unless it is said below, a deep level stays put while those edges move, so its depth changes by that edge's shift.", "With r²SCAN, VASP also relaxed the states that are stable or nearly so in a larger supercell, of 96 atoms whose images lie 13.7 Å apart, and corrected them likewise. That changed their energies by −0.03 eV at +2, +0.04 eV at +1 and −0.04 eV at 0. The results include those changes, while the structures and the relaxation that follows a capture are the first cell's. Any other charge takes the change of the nearest one that was repeated. Counting from the valence-band top, the first cell alone gave (+2/+1) at 1.97 eV; (+1/0) at 2.00 eV.", "The level (+2/0) takes more than one electron at once, but there the charge +1 lies 0.06 eV higher, so near that a negative U isn't shown.", "At a charge of +2, it has 3 Al at 2.81 Å and 1 In at 2.94 Å, where P had 3 Al at 2.38 Å and 1 In at 2.52 Å. At a charge of 0, it has 3 Al at 2.75 to 2.81 Å and 1 In at 3.55 Å, where P had 3 Al at 2.38 Å and 1 In at 2.52 Å, and one In atom has moved 1.2 Å away from the defect's site.", "These energies put the crystal 12 meV per atom above its competing phases of other formulas, which is within the functional's error, so it is taken as level with them, which narrows the chemical potentials' range or fixes them.", "The following capture's numbers are only for information, and aren't settled, since a carrier has a wide orbital, which so small a cell confines. At a charge of 0 the defect can capture a hole from the valence-band top, which frees 1.92 eV. The atoms then move, by 7.8 amu^½ Å in mass-weighted distance. Any error in HSE06's gap passes into these energies. This capture is at the level (+1/0), 1.92 eV above the valence-band top and 0.48 eV below the conduction-band bottom. That isn't among the levels above, since the state at a charge of +1 misses being stable by 0.06 eV where it comes nearest. In that state, with one unpaired electron and 35% of the atoms' spin on two Al and one In, it has 3 Al at 2.78 to 2.91 Å and 1 In at 2.97 Å, where P had 3 Al at 2.38 Å and 1 In at 2.52 Å.", "No run was made at a negative charge, since the search stops where PBEsol shows no level of the defect's own for more electrons, so such a state isn't ruled out.", "I₂ is taken as no richer than at 1000 K and 1 bar, and all else is at 0 K. With the Fermi level less than 0.08 eV above the valence-band top its energy is below zero, so it would form until it had pushed the Fermi level back.", "The supercell's shape and volume were held, and the strain around this I reaches its images, so the formation energies may be too high or too low.", "HSE06 often makes so wide a gap too narrow, by a few tenths of an eV or, in the widest, by over 2 eV, so levels may lie further from one edge or both than is given, and one just inside the true gap may be missed. The edges' error also passes into the formation energies of charged states, and of those with a shallow or localised carrier.", "The chemical potentials rest on energies at 0 K in r²SCAN, by our DFT code, of the elements, the host and any competing phases, each relaxed within its symmetry and searched for lower magnetic states in small cells. Those phases were picked from lists of known and predicted crystals by earlier calculations and learned potentials' estimates, so one may have been missed. Unmeasured cells that seem to be only the host with a little of the guest weren't counted.", "The formation energy depends only on the difference between the two chemical potentials, and other pairs may give the same.", "Only the nearest neighbours are listed, so longer bonds may be left out."], "on HSE06": ["Our DFT code then relaxed the perfect cell and three of the defect's structures in HSE06, on the same lattice. The perfect cell's atoms moved by up to 0.01 Å, which gained 0.00 eV, and the defect's structures were given the same moves beforehand. The valence-band top and the gap of 2.40 eV are HSE06's by our DFT code for the crystal's own cell, whose atoms were relaxed likewise, but on a k-mesh and with its symmetry kept. That hardly changed the gap.", "A carrier is widely spread in the hybrid. Such an electron's level is less sure.", "At each structure's end our DFT code searched for a lower electronic state, with the net spin free. The atoms were held in that search, so it can miss a state that is lower only once they have moved. For the states that count it found none more than 0.03 eV lower.", "With r²SCAN, VASP also relaxed the states that are stable or nearly so in a larger supercell, of 96 atoms whose images lie 13.7 Å apart, and corrected them likewise. That changed their energies by −0.03 eV at +2, +0.04 eV at +1 and −0.04 eV at 0. HSE06 wasn't run in that cell, and its energies at those charges are given the same changes. Any other charge takes the change of the nearest one that was repeated.", "As the Fermi level rises through the gap, the defect's charge goes from +2 to +1, then 0. (+2/+1) lies 1.95 eV above the valence-band top and 0.45 eV below the conduction-band bottom. (+1/0) lies 1.99 eV above the valence-band top and 0.41 eV below the conduction-band bottom. No negative state was found to be stable in the gap.", "Counting from the valence-band top, the study from r²SCAN's energies, in the same gap, has (+2/0) at 1.98 eV.", "At a charge of +2, it has 3 Al at 2.80 Å and 1 In at 2.97 Å, where P had 3 Al at 2.38 Å and 1 In at 2.52 Å. At a charge of +1, with one unpaired electron, it has 3 Al at 2.77 to 2.90 Å and 1 In at 2.99 Å, where P had 3 Al at 2.38 Å and 1 In at 2.52 Å. At a charge of 0, it has 3 Al at 2.76 to 2.81 Å and 1 In at 3.50 Å, where P had 3 Al at 2.38 Å and 1 In at 2.52 Å, and one In atom has moved 1.2 Å away from the defect's site.", "The defect's own relaxation in HSE06 gained 0.00 eV at +2, 0.01 eV at +1 and 0.01 eV at 0. At a charge of +1 a carrier has a wide orbital, which in so small a cell gains up to 0.13 eV too much by exchange with itself, so it may be bound that much less.", "The following capture's numbers are only for information, and aren't settled, since a carrier has a wide orbital, which so small a cell confines. At a charge of +1 the defect can capture a hole from the valence-band top, which frees 1.95 eV. The atoms then move, by 1.2 amu^½ Å in mass-weighted distance, and give 0.14 eV to phonons, so the emission peaks at 1.81 eV. Of that relaxation, 0.04 eV is the correction for the cell's size, mostly for the ions' polarisation beyond it. The motion and its forces are only those within the cell. By the forces that set off that motion, the phonons' mean energy is 34 meV, and so the Huang–Rhys factor is 4.3. That makes the band 0.16 eV wide at half its height in the cold, and 0.22 eV at 300 K. The two states' parabolas cross 5.7 eV up, which is the classical barrier to capture without light. Any error in HSE06's gap passes into these energies.", "No run was made at a negative charge, since the search stops where PBEsol shows no level of the defect's own for more electrons, so such a state isn't ruled out.", "The charge +1 is stable by only 0.02 eV, which is within this method's error, so it may not be stable at all. HSE06 often makes so wide a gap too narrow, by a few tenths of an eV or, in the widest, by over 2 eV, so levels may lie further from one edge or both than is given, and one just inside the true gap may be missed.", "Only the nearest neighbours are listed, so longer bonds may be left out."], "on DD-RSH-CAM": ["Our DFT code then relaxed the perfect cell and three of the defect's structures in DD-RSH-CAM, on the same lattice. The perfect cell's atoms hardly moved. The valence-band top and the gap of 2.55 eV are DD-RSH-CAM's by our DFT code for the crystal's own cell, whose atoms were relaxed likewise, but on a k-mesh and with its symmetry kept. That hardly changed the gap. DD-RSH-CAM's share of exact exchange falls from 100% at short range to 13% at long range, which is the inverse of the crystal's electronic permittivity, and is half way between at 0.4 Å.", "At each structure's end our DFT code searched for a lower electronic state, with the net spin free. The atoms were held in that search, so it can miss a state that is lower only once they have moved. For the states that count it found none more than 0.03 eV lower.", "With r²SCAN, VASP also relaxed the states that are stable or nearly so in a larger supercell, of 96 atoms whose images lie 13.7 Å apart, and corrected them likewise. That changed their energies by −0.03 eV at +2, +0.04 eV at +1 and −0.04 eV at 0. DD-RSH-CAM wasn't run in that cell, and its energies at those charges are given the same changes. Any other charge takes the change of the nearest one that was repeated.", "Its levels in DD-RSH-CAM aren't settled, since at a charge of +1 a carrier has a wide orbital, which in so small a cell gains up to 0.2 eV too much by exchange with itself.", "Counting from the valence-band top, the study from r²SCAN's energies, in HSE06's gap of 2.4 eV, has (+2/0) at 1.98 eV. That puts (+2/0) 0.42 eV below HSE06's conduction-band bottom.", "These further numbers aren't settled. By DD-RSH-CAM's own states, at +2, +1 and 0, (+2/+1) lies 0.55 eV below the conduction-band bottom, and (+1/0) lies 0.45 eV below the conduction-band bottom. The energy of so spread an electron depends on the cell. At its one k-point, the perfect crystal's lowest empty level lies 0.43 eV above the conduction-band bottom, and the electron gains up to 0.23 eV by exchange with itself."]}, "run_times": ["HSE06 single point, with a search for lower states, in our DFT code, 2 runs (48 atoms): 39 to 54 s each on 8 vCPUs (AMD EPYC, Intel Xeon).", "HSE06 relaxation, with a search for lower states, in our DFT code, 4 runs (48 atoms): 34 to 150 s each on 8 vCPUs (AMD EPYC).", "HSE06 band edges of the host in our DFT code, 2 runs (8 atoms): 5 to 9 s each on 16 vCPUs (AMD EPYC).", "HSE06 relaxation of the host's own cell in our DFT code (8 atoms): 13 s on 8 vCPUs (AMD EPYC).", "DD-RSH-CAM single point, with a search for lower states, in our DFT code (48 atoms): 67 s on 8 vCPUs (AMD EPYC).", "DD-RSH-CAM relaxation, with a search for lower states, in our DFT code, 4 runs (48 atoms): 33 to 178 s each on 8 vCPUs (AMD EPYC, Intel Xeon).", "DD-RSH-CAM band edges of the host in our DFT code, 2 runs (8 atoms): 6 to 10 s each on 16 vCPUs (AMD EPYC).", "DD-RSH-CAM relaxation of the host's own cell in our DFT code (8 atoms): 36 s on 8 vCPUs (Intel Xeon).", "HSE06 single point of a reference in our DFT code, 2 runs (4 atoms): 9 to 17 s each on 8 vCPUs (AMD EPYC).", "r²SCAN single point, with a search for lower states, in our DFT code, 3 runs (48 atoms): 23 to 48 s each on 8 vCPUs (AMD EPYC, Intel Xeon).", "r²SCAN single point of a reference in our DFT code, 2 runs (4 atoms): 3 s each on 8 vCPUs (AMD EPYC)."]}